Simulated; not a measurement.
{"formula": "Cu2ZnSnS4", "space_group": "P-42m", "property": "spin–orbit splittings at the band edges", "method": {"name": "r²SCAN with spin–orbit coupling", "program": "dft", "known_error": "In our tests on 11 semiconductors with no atom heavier than tellurium, r²SCAN's split-off energies were typically 5% under the measured ones (in Carrier and Wei, arXiv:cond-mat/0403409), while its gaps are usually too narrow, and its spin splittings have had only one test against measurement (Sakano et al., arXiv:1205.3005)."}, "notes": ["The bands, and so the gap, were made self-consistent with spin–orbit coupling, with no atom moved.", "The remaining notes are on the crystal's structure and ground state.", "r²SCAN puts Cu's and Ag's filled d levels too high, so such a compound's gap is typically 0.6 to 1.1 eV too narrow, and can close."], "caution": "Some of these results are doubtful; see the notes after them.", "values": {"r²SCAN_gap_without_the_coupling_eV": 0.19, "r²SCAN_gap_with_the_coupling_eV": 0.18, "valence_top_at": "Γ", "conduction_bottom_at": "A", "valence_spin_splitting_meV": 0, "valence_spin_splitting_coefficient_α_eV_Å": 0.08, "conduction_spin_splitting_meV": 0, "conduction_spin_splitting_coefficient_α_eV_Å": "under 0.05"}, "structure": {"cell": {"a": 5.405, "c": 5.426}, "sites": [["Cu", "2e", 0.5, 0, 0], ["Zn", "1b", 0.5, 0.5, 0.5], ["Sn", "1c", 0, 0, 0.5], ["S", "4n", 0.2578, 0.2578, 0.2345]], "relaxed_in": "r²SCAN", "starting_structure": "a calculated one from the Open Quantum Materials Database"}, "ground_state": {"method": "r²SCAN", "program": "dft", "energy_above_hull_meV_per_atom": 6, "magnetic_order": "none"}, "notes_on_the_results": {"notes": ["r²SCAN's gap with the coupling, 0.18 eV, is well under HSE06's with spin–orbit coupling, 0.98, which can make the spin splittings many times too large.", "Without the coupling, the valence edge at Γ has three levels within 169 meV. With it, the second pair of levels there lies 41 meV lower than the first, and the third 191 meV lower. The closest fit to one threefold level has a split-off energy of 54 meV. That doesn't count as a value, since unrelated levels can fit an energy so far under their spread by chance.", "Without the coupling, the conduction edge isn't a threefold level that lies clear of the other bands, so it gets no split-off energy.", "Spins at the valence edge: the band's two branches lie within 1 meV of each other. Near Γ they part by 2αk, with a linear coefficient α of 0.08 eV Å across [0 0 1] and next to nothing along it. The two branches carry next to no spin. What they have is about 1% of a full spin, and its share on one axis, 50%, doesn't count.", "Spins at the conduction edge: the band's two branches lie within 1 meV of each other. Near A they have no splitting that is linear in k, or one with a coefficient under 0.05 eV Å. The fit gives about 0.009, which is too small to be resolved here."]}, "run_times": {"this_property": ["r²SCAN+SOC single point with band energies (8 atoms, 5×5×5 k-mesh, with a search for the band edges over many further k-points): 17 s on 16 vCPUs (AMD EPYC)."]}}